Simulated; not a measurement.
{"formula": "Cu2HgGeS4", "space_group": "Pmn2_1", "property": "surface energy and band edges", "of": {"face": "(1 2 0)", "termination": "Ge, with CuS at 0.18 Å beneath it as cut"}, "method": {"name": "r²SCAN on a slab, with HSE06 for the band edges that are marked so", "program": "dft", "known_error": "In our tests on ten faces, ionisation energies were on average 0.4 eV off in HSE06 and 0.8 in r²SCAN, and up to 1.1 and 1.7 too low (MgO), and seven faces' affinities 0.3 and 0.4 eV off on average, and up to 0.9 and 1.2; the surface energy is untested."}, "notes": ["The cut breaks 3.8 Cu–S (2.30 to 2.31 Å), 3.8 Hg–S (2.57 to 2.59 Å) and 1.9 Ge–S (2.26 Å) bonds per nm², for the two new faces together.", "The slab is bare and stoichiometric. A learned potential (PET-OMat) chose its cut and starting positions, from which r²SCAN relaxed it, with its middle held. A reconstruction may have been missed.", "The remaining notes are on the crystal's structure and ground state.", "The ground state's two gaps alone don't show whether spin–orbit coupling has inverted the bands.", "r²SCAN puts Cu's and Ag's filled d levels too high, so such a compound's gap is typically 0.6 to 1.1 eV too narrow, and can close."], "caution": "Some of these results are doubtful; see the notes after them.", "values": {"surface_energy_J_per_m2": 0.4, "ionisation_energy_eV": 5.24, "electron_affinity_eV": 4.88, "ionisation_energy_hse06_eV": 5.85, "electron_affinity_hse06_eV": 4.66, "gap_at_face_eV": 0.36, "tensile_surface_stress_averaged_over_directions_N_per_m": -0.1, "outer_atoms_move_out_from_slab_middle_A": {"Ge": -0.8}}, "structure": {"cell": {"a": 7.704, "b": 6.544, "c": 6.316}, "sites": [["Cu", "4b", 0.2495, 0.1698, 0], ["Hg", "2a", 0, 0.3448, 0.4947], ["Ge", "2a", 0, 0.6776, 0.0033], ["S", "2a", 0, 0.3432, 0.091], ["S", "2a", 0, 0.7088, 0.6479], ["S", "4b", 0.2297, 0.8446, 0.1382]], "relaxed_in": "r²SCAN", "starting_structure": "a calculated one from the Materials Project", "slab": {"atoms": 96, "thickness_A": 18.1, "surface_cell": {"a": 6.32, "b": 16.74, "gamma": 90.0}}}, "ground_state": {"method": "r²SCAN", "program": "dft", "energy_above_hull_meV_per_atom": 1, "magnetic_order": "none"}, "notes_on_the_results": {"notes": ["The values leave out spin–orbit coupling, which takes the crystal's gap from 0.36 to 0.34 eV, and can move both band edges. If it inverts the bands, the real face may have states that cross the gap."]}, "run_times": {"this_property": ["The learned potential PET-OMat, first guess at the structure, which DFT may not use (16 atoms): 8 s on 4 vCPUs (AMD EPYC).", "The learned potential PET-OMat, screening and relaxations of candidate slabs, 3 runs (at most 128 atoms): from 80 s (1 face) to 8.2 min (14 faces) on 16 vCPUs (AMD EPYC), summing to 12 min.", "r²SCAN relaxation in a fixed cell, 6 runs (cell with vacuum): from 31 s (32 atoms, 12 k-points, 5 steps) to 3.2 min (96 atoms, 8 k-points, 6 steps) on 16 vCPUs, summing to 9.0 min.", "r²SCAN single point, 8 runs (cell with vacuum): from 25 s (48 atoms, 6 k-points) to 2.4 min (96 atoms, 10 k-points) on 16 vCPUs, summing to 8.1 min.", "r²SCAN single point, 4 runs: from 35 s (16 atoms, 105 k-points) to 42 s (32 atoms, 9 k-points, cell with vacuum) on 4 vCPUs (AMD EPYC), summing to 2.6 min.", "r²SCAN single point with band energies, 3 runs (cell with vacuum): from 67 s (48 atoms, 20 k-points, bands at 16 k-points) to 5.3 min (96 atoms, 10 k-points, bands at 14 k-points) on 16 vCPUs (AMD EPYC), summing to 8.4 min.", "r²SCAN single point with band energies, 2 runs (16 atoms, bands at 1 k-point): 21 s (54 k-points) and 24 s (64 k-points) on 4 vCPUs (AMD EPYC).", "HSE06 single point with band energies (16 atoms, 54 k-points, bands at 1 k-point): 49 s on 16 vCPUs (Intel Xeon).", "HSE06 single point, 2 runs (cell with vacuum): 9.3 min (32 atoms, 9 k-points) and 2.3 h (48 atoms, 6 k-points) on 16 vCPUs.", "HSE06 single point (64 atoms, 3 k-points, cell with vacuum): 15 min on 32 vCPUs (AMD EPYC).", "Together these used 57 vCPU-hours.", "These runs were for 3 cuts of its faces together."]}}